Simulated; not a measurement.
{"formula": "SnP", "space_group": "I4mm", "property": "surface energy and work function", "of": {"face": "(1 0 1)", "terminations": ["Sn, with P at 1.39 Å beneath it as cut", "P, with Sn at 1.39 Å beneath it as cut"]}, "method": {"name": "r²SCAN on a slab", "program": "dft", "known_error": "In our r²SCAN tests, work functions were 0.2 eV too low on average and up to 0.7 (37 faces of 16 crystals), and five elements' mean surface energies within 21% of measurement; compounds' are untested."}, "notes": ["The surface stress is rough: in our test on one face of a metal, it went from 0.8 to 1.9 N/m with the mesh and the thickness.", "The cut breaks 14.5 Sn–P (2.75 Å) bonds per nm², for the two new faces together.", "The slab's two sides differ, so its energy and stress are their means, and any pair of numbers is in the order of the terminations.", "The slab is bare and stoichiometric. A learned potential (PET-OMat) chose its cut and starting positions, from which r²SCAN relaxed it, with its middle held. A reconstruction may have been missed, and no other thickness was tried.", "The values leave out spin–orbit coupling.", "The remaining notes are on the crystal's structure and ground state.", "The measured crystal that matches it was made under high pressure, and may be only metastable at normal pressure.", "A real form can lie above another if it is made at high pressure or temperature. DFT can also misrank two forms, as r²SCAN puts rutile above anatase, and hcp Co above bcc."], "caution": "Some of these results are doubtful; see the notes after them.", "structure": {"cell": {"a": 3.835, "c": 6.093}, "sites": [["Sn", "2a", 0, 0, 0], ["P", "2a", 0, 0, 0.4282]], "relaxed_in": "r²SCAN", "starting_structure": "a measured one from the Crystallography Open Database", "slab": {"atoms": 10, "thickness_A": 16.2, "surface_cell": {"a": 3.83, "b": 4.08, "gamma": 118.0}}}, "values": {"mean_surface_energy_J_per_m2": 0.35, "work_function_eV": [4.45, 4.62], "mean_tensile_surface_stress_averaged_over_directions_N_per_m": 0.7, "outer_atoms_move_out_from_slab_middle_A": [{"Sn": 0.11}, {"P": 0.24}]}, "ground_state": {"method": "r²SCAN", "program": "dft", "energy_above_hull_meV_per_atom": 41, "magnetic_order": "none"}, "notes_on_the_results": {"notes": ["Relaxing moves Sn atoms by up to 2.1 Å, so the values are of a face that has rearranged, and may no longer end as it was cut.", "The atoms of so soft a crystal can stay where the learned potential left them, with forces under the limit, so the outer atoms' moves are unsure.", "The remaining notes are on the crystal's structure and ground state.", "The crystal lies 41 meV per atom above another structure of this formula, one from our own calculations in space group P-3."]}, "run_times": {"this_property": ["The learned potential PET-OMat, first guess at the structure, which DFT may not use (2 atoms): 10 s on 4 vCPUs (AMD EPYC).", "The learned potential PET-OMat, screening and relaxations of candidate slabs, 3 runs (at most 112 atoms): from 16 s (1 face) to 84 s (12 faces) on 16 vCPUs, summing to 2.1 min.", "r²SCAN relaxation in a fixed cell, 3 runs (cell with vacuum, 4 steps): from 11 s (10 atoms, 100 k-points) to 15 s (12 atoms, 81 k-points) on 16 vCPUs (AMD EPYC), summing to 41 s.", "r²SCAN single point, 2 runs (cell with vacuum): 16 s (10 atoms, 225 k-points) and 20 s (12 atoms, 196 k-points) on 16 vCPUs (AMD EPYC).", "r²SCAN single point, 4 runs: from 29 s (10 atoms, 225 k-points, cell with vacuum) to 63 s (2 atoms, 4,500 k-points) on 4 vCPUs (AMD EPYC), summing to 2.9 min.", "Together these used 66 vCPU-minutes.", "These runs were for 3 cuts of its faces together."]}}